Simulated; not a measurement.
{"formula": "CuMn5O12", "space_group": "C2/m", "property": "electronic permittivity and Born charges", "method": {"name": "HSE06 perturbation theory, with the ions held, on the structure from r²SCAN+U+rVV10 (U = 1.7 eV on Mn), in its magnetic order", "program": "dft", "known_error": "In our tests of HSE06 on 15 magnetic insulators, beside four in which it gave no value or didn't finish, the electronic permittivity was typically 6% from the measured one, and no crystal's mean error was much over 10%, except in two compounds of Eu, whose values were 20 and 51% too high, but no tested crystal was made of layers or chains."}, "notes": ["The indices and the reflectance, at normal incidence, hold well below the gap and above the vibrations, and the polarisability is by Clausius and Mossotti's relation. A single permittivity is a mean over directions, and the single index and the reflectance follow from the mean electronic permittivity. The principal indices are listed lowest first, and the birefringence is their spread.", "Tensors have x along a and y in the plane of a and b, and a Born tensor is that of the atom at its site's listed position, with a row for each direction of the field. An element's sites are numbered in the structure's order.", "The remaining notes are on the crystal's structure and ground state.", "r²SCAN binds monovalent Cu in oxides too weakly against divalent Cu and the metal, by about 0.1 eV for each Cu atom in our test against measurement. So it makes Cu₂O unstable against CuO and Cu, though the real one is stable.", "r²SCAN+U+rVV10 can choose the wrong magnetic order, or give one to a crystal that really has none."], "caution": "Some of these results are doubtful; see the notes after them.", "structure": {"cell": {"a": 4.943, "b": 8.627, "c": 8.907, "beta": 80.06}, "sites": [["Cu", "2a", 0, 0, 0], ["Mn", "2d", 0, 0.5, 0.5], ["Mn", "4g", 0, 0.3314, 0], ["Mn", "4h", 0, 0.1666, 0.5], ["O", "4i", 0.1326, 0, 0.6076], ["O", "4i", 0.2916, 0, 0.1053], ["O", "8j", 0.1327, 0.3335, 0.6078], ["O", "8j", 0.2064, 0.1706, 0.8901]], "relaxed_in": "r²SCAN+U+rVV10 (U = 1.7 eV on Mn)", "starting_structure": "a calculated one from the Alexandria database"}, "values": {"electronic_permittivity": 8.11, "refractive_index": 2.85, "principal_refractive_indices": [1.838, 3.191, 3.284], "birefringence": 1.446, "reflectance_below_the_gap": 0.231, "electronic_polarisability_Å3_per_formula_unit": 31.4, "electronic_permittivity_tensor": [[10.2, 0, -0.12], [0, 10.8, 0], [-0.12, 0, 3.38]], "born_charges_e": [{"site": "Cu", "mean": 2.78, "tensor": [[3.98, 0, 0.11], [0, 3.89, 0], [0.08, 0, 0.46]]}, {"site": "Mn1", "mean": 4.47, "tensor": [[5.96, 0, -0.05], [0, 6.03, 0], [0.08, 0, 1.42]]}, {"site": "Mn2", "mean": 5.13, "tensor": [[7.7, 0, 0.42], [0, 7.05, 0], [-0.23, 0, 0.65]]}, {"site": "Mn3", "mean": 4.47, "tensor": [[5.95, 0, -0.1], [0, 6.02, 0], [-0.05, 0, 1.44]]}, {"site": "O1", "mean": -2.19, "tensor": [[-2.94, 0, 0.04], [0, -2.96, 0], [-0.01, 0, -0.68]]}, {"site": "O2", "mean": -2.06, "tensor": [[-3.1, 0, 0.18], [0, -2.91, 0], [-0.13, 0, -0.18]]}, {"site": "O3", "mean": -2.27, "tensor": [[-2.98, -0.06, 0.05], [0.07, -3.04, 0.01], [0.01, 0.01, -0.77]]}, {"site": "O4", "mean": -2.22, "tensor": [[-3.31, -0.13, -0.33], [-0.23, -3.05, -0.34], [0.16, 0.09, -0.31]]}]}, "ground_state": {"method": "r²SCAN+U+rVV10", "program": "dft", "energy_above_hull_meV_per_atom": 126, "magnetic_order": "ferrimagnetic", "kind_of_order_is_decided_in_this_method": false}, "notes_on_the_results": {"notes": ["Light that passes straight through the layers has indices of 3.190 and 3.284, which differ by 0.094.", "Where the gap without exact exchange is narrow or closed, as it is here, HSE06's electronic permittivity can be far off.", "The structure's stability wasn't tested in HSE06. In r²SCAN+U+rVV10 a vibration at Γ is imaginary, at 202i cm⁻¹.", "The remaining notes are on the crystal's structure and ground state.", "The magnetic order is undecided, since the lowest states are too close to rank with confidence.", "The crystal has moments on Cu, which has no U, and in our tests on such compounds the gap in r²SCAN+U+rVV10 was typically a third of HSE06's."]}, "run_times": {"this_property": ["HSE06 single point (18 atoms, 48 k-points, spin-polarised): 2.3 min on 16 vCPUs (AMD EPYC).", "HSE06 DFPT permittivity and Born charges with their ground state (18 atoms, 48 k-points, further k-points of its own for the field's response, spin-polarised): 13 min on 32 vCPUs (Intel Xeon).", "Together these used 7.6 vCPU-hours."]}}